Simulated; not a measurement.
{"formula": "SrBi2PtO6", "space_group": "R3", "property": "spin–orbit splittings at the band edges", "method": {"name": "r²SCAN with spin–orbit coupling", "program": "dft", "known_error": "In our tests on 11 semiconductors with no atom heavier than tellurium, r²SCAN's split-off energies were typically 5% under the measured ones (in Carrier and Wei, arXiv:cond-mat/0403409), while its gaps are usually too narrow, and its spin splittings have had only one test against measurement (Sakano et al., arXiv:1205.3005)."}, "notes": ["The bands, and so the gap, were made self-consistent with spin–orbit coupling, with no atom moved.", "Coordinates of k are in the reciprocal axes of the conventional cell.", "The remaining notes are on the crystal's structure and ground state.", "In our tests on compounds of Rh, Ir, Pd, Pt or Au with oxygen or a halogen, the gap in r²SCAN was typically 30 to 50% narrower than HSE06's, which may itself be too wide.", "With spin–orbit coupling a gap in r²SCAN is usually too narrow, so it needn't be nearer the real one than the gap without."], "values": {"r²SCAN_gap_without_the_coupling_eV": 1.67, "r²SCAN_gap_with_the_coupling_eV": 1.44, "valence_top_at": "near k = (0.08, 0.35, 0.73)", "conduction_bottom_at": "near k = (0.53, −0.46, 0.83)", "valence_spin_splitting_meV": 210, "valence_spin_splitting_coefficient_α_eV_Å": 0.7, "conduction_spin_splitting_meV": 130, "conduction_spin_splitting_coefficient_α_eV_Å": 0.68}, "structure": {"cell": {"a": 5.921, "c": 14.922}, "sites": [["Sr", "3a", 0, 0, 0], ["Bi", "3a", 0, 0, 0.2189], ["Bi", "3a", 0, 0, 0.7287], ["Pt", "3a", 0, 0, 0.5209], ["O", "9b", 0.0181, 0.7531, 0.6064], ["O", "9b", 0.0601, 0.3332, 0.1185]], "relaxed_in": "r²SCAN", "starting_structure": "a calculated one from the Alexandria database"}, "ground_state": {"method": "r²SCAN", "program": "dft", "energy_above_hull_meV_per_atom": 116, "magnetic_order": "none"}, "notes_on_the_results": {"notes": ["Without the coupling, neither edge is a threefold level that lies clear of the other bands, so no split-off energy is given.", "Spins at the valence edge: the band's two branches lie 209 meV apart. The edge lies 0.193 Å⁻¹ from the zone-boundary point k = (0, 0.5, 1), where time reversal makes them meet, and 76 meV higher than the band there. Near that point they part by 2αk, with a linear coefficient α of 0.70 eV Å along [0 3 1], 0.22 roughly along [3 0 1], and next to nothing at right angles to both. The spins keep mostly to one axis, roughly along [0 1 0]. Their component along it makes up 92% of their squared length, with each direction of k weighted by its splitting squared. The points that are equivalent to it, or nearly, have other axes, and over them all the share is 50%. Rashba's pattern makes up 23% of the spins' squared length, with the same weights.", "Spins at the conduction edge: the band's two branches lie 133 meV apart. The edge lies 0.105 Å⁻¹ from the zone-boundary point k = (0, 0.5, 1), where time reversal makes them meet, and 38 meV lower than the band there. Near that point they part by 2αk, with a linear coefficient α of 0.68 eV Å roughly along [3 1 1], 0.33 roughly along [3 3 −1], and 0.11 at right angles to both. The spins mix Rashba's pattern with a radial one. Their component along any one axis makes up at most 80% of their squared length, with each direction of k weighted by its splitting squared. The points that are equivalent to it, or nearly, have other axes, and over them all the share is 77%. Rashba's pattern makes up 55% of the spins' squared length, with the same weights."]}, "run_times": {"this_property": ["r²SCAN+SOC single point with band energies (10 atoms, 4×4×4 k-mesh, with a search for the band edges over many further k-points): 20 s on 16 vCPUs (AMD EPYC)."]}}